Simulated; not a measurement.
{"formula": "BaSrO2", "space_group": "R-3m", "property": "point defect", "of": {"defect": "interstitial O"}, "method": {"name": "r²SCAN supercell at one k-point, searched from several starting structures in PBEsol, relaxed in VASP, given its energies by single points in our DFT code, corrected for its size, and set against HSE06's band edges", "program": "VASP 6.6.1 for the supercells' structures, with our DFT code for their energies, our DFT code for the band edges and the permittivity, and pydefect 0.10.1 for the correction", "known_error": "This sort of defect wasn't checked systematically, but donors' levels deeper than 0.1 eV were 0.4 eV from measured ones on average, and anion vacancies' 0.6 eV; formation energies were 0.5 eV off for Schottky and Frenkel pairs, nearly all in halides, and a like calculation of neutral oxygen vacancies was 0.8 eV off. All those tests but the oxygen vacancies' had VASP's energies for the supercells, and not our DFT code's. The cells weren't relaxed again in our DFT code, which would usually change the energies only slightly. A capture's relaxation and emission peak are more sensitive to that."}, "notes": ["Charges from +2 to −2 were calculated, in a supercell of 48 atoms whose images lie 10.0 Å apart. There, at one mean-value k-point, away from Γ, VASP relaxed 18 defect structures with PBEsol, and then, with r²SCAN, the best at each charge that the defect held. A relaxation stops, often at its first step in the second functional, once it is predicted to gain under 4 meV more in the first or 8 meV in the second, and that gain is counted. One that runs out of steps may have up to 50 meV left. The size correction (after Kumagai and Oba) uses a static permittivity of 28 to 29 by axis.", "The remaining notes are on the crystal's structure and ground state.", "The gap in r²SCAN is typically 20 to 30% too narrow, by our tests."], "caution": "The crystal's structure or ground state is in some doubt; see the notes after the results.", "structure": {"cell": {"a": 3.775, "c": 18.621}, "sites": [["Ba", "3a", 0, 0, 0], ["Sr", "3b", 0, 0, 0.5], ["O", "6c", 0, 0, 0.2448]], "relaxed_in": "r²SCAN", "starting_structure": "a calculated one from the Materials Project"}, "values": {"host_band_gap_eV": 4.0, "stable_charges": [0, -2], "transition_levels": [{"charges": "0/-2", "above_valence_band_eV": 2.54, "below_conduction_band_eV": 1.46}], "formation_energy_with_fermi_level_at_valence_band_top_eV": {"+2": 1.45, "+1": 1.17, "0": 1.09, "-1": 4.11, "-2": 6.17}, "formation_energy_with_fermi_level_in_mid_gap_eV": 1.09, "growth_for_these_energies": {"favours_the_defect": "most", "chemical_potentials_from_elements_at_0_K_eV": {"O": -1.1}, "in_equilibrium_with": ["the phases into which the crystal would decompose, in its place", "O₂ gas at 1000 K and 1 bar"]}, "opposite_growth": {"chemical_potentials_from_elements_at_0_K_eV": {"O": -5.46}, "in_equilibrium_with": ["the phases into which the crystal would decompose, in its place", "solid BaO from the Materials Project", "solid Ba₂O from our own calculations"], "adds_to_formation_energy_eV": 4.36}, "capture_of_a_carrier": {"charge_before": -2, "captures": "hole", "zero_phonon_line_eV": 2.06, "relaxation_energy_eV": null, "mean_phonon_energy_meV": null, "huang_rhys_factor": null, "classical_barrier_to_nonradiative_capture_eV": null, "emission_peak_if_radiative_eV": null, "emission_width_at_300_K_eV": null}}, "ground_state": {"method": "r²SCAN", "program": "our DFT code", "energy_above_hull_meV_per_atom": 23, "magnetic_order": "none"}, "notes_on_the_results": {"notes": ["Aligned by the mean electrostatic potential, HSE06's valence-band top lies 0.74 eV below r²SCAN's, and its conduction-band bottom 0.32 eV above r²SCAN's, whose gap is 2.94 eV with the supercell's settings. Unless it is said below, a deep level stays put while those edges move, so its depth changes by that edge's shift.", "The formation energies and levels are from single points in our DFT code with r²SCAN, at the same k-point, on the structures that VASP relaxed: the perfect cell's and the defect's at charges of +2, +1, 0, −1 and −2. The elements' energies are our DFT code's too, as the chemical potentials are. The structures, the spins, the orbitals that decide which states count and the relaxation that follows a capture are VASP's. So are r²SCAN's own gap and band edges above, and the energy by which the perfect crystal traps a carrier, which therefore compares only roughly with the energies here.", "The level (0/−2) takes more than one electron at once (negative U), and there the charge −1 lies 0.48 eV higher. No positive state was found to be stable in the gap (though the crossing (+1/0) lies only 0.08 eV inside the valence band).", "At a charge of −2, it has 1 Sr at 2.26 Å and 3 Ba at 2.34 Å. At a charge of 0, it has 1 O at 1.45 Å, and one O atom has moved 0.8 Å away from it.", "These energies put the crystal 23 meV per atom above its competing phases of other formulas, which is within the functional's error, so it is taken as level with them, which narrows the chemical potentials' range or fixes them. From its element at 0 K, whatever else that would form, it costs 1.10 eV less.", "At a charge of −2 the defect can capture a hole from the valence-band top, which frees 2.06 eV. The energy that the atoms then give to phonons is uncertain, since before they move the captured carrier may lie partly in a band, so it isn't given, and nor is what follows from it. Any error in HSE06's gap passes into these energies. This capture is at the level (−1/−2), 2.06 eV above the valence-band top and 1.94 eV below the conduction-band bottom. That isn't among the levels above, since the state at a charge of −1 misses being stable by 0.48 eV where it comes nearest. In that state, with one unpaired electron and 90% of the atoms' spin on two O, it has 1 O at 2.19 Å, 1 Sr at 2.26 Å and 3 Ba at 2.38 to 2.57 Å. The hole is taken from its band's edge, though by this method it first traps itself in this crystal, by 0.42 eV, which would lower the zero-phonon line by as much.", "O₂ is taken as no richer than at 1000 K and 1 bar, and all else is at 0 K. With the Fermi level less than 0.92 eV below the conduction-band bottom its energy is below zero, so it would form until it had pushed the Fermi level back.", "At a charge of +2 and +1, where it isn't stable, the last carriers may be the band's own, which only so small a cell holds near the defect. Each charge's spin was chosen at a k-point that splits degenerate levels, and in PBEsol unless another came close there, so a higher one may be the true one. Only its likeliest places were calculated, so a lower one may have been missed. Only the nearest neighbours are listed, so longer bonds may be left out. HSE06 often makes so wide a gap too narrow, by a few tenths of an eV or, in the widest, by over 2 eV, so levels may lie further from one edge or both than is given, and one just inside the true gap may be missed. The edges' error also passes into the formation energies of charged states, and of those with a shallow or localised carrier.", "The remaining notes are on the crystal's structure and ground state.", "Learned potentials relaxed some other structures of this formula and put them higher, and DFT didn't calculate them, so one may still be lower."]}, "run_times": {"this_property": ["Our DFT code, r²SCAN single point, 7 runs: from 3 s (4 atoms, 108 k-points) to 35 s (48 atoms, 1 k-point) on 4 vCPUs (Intel Xeon), summing to 2.5 min.", "Our DFT code, HSE06 single point (4 atoms, 64 k-points): 4 s on 16 vCPUs (AMD EPYC).", "Our DFT code, r²SCAN single point with band energies (4 atoms, 256 k-points, bands at 4 k-points): 4 s on 4 vCPUs (AMD EPYC 9R45).", "Our DFT code, r²SCAN DFPT Γ-point phonons, permittivity and Born charges with their ground state (4 atoms, 108 k-points, further k-points of its own for the field's response): 30 s on 4 vCPUs (Intel Xeon Platinum 8259CL).", "pydefect, finite-size charge corrections, 19 runs: 1 to 4 s each on 4 vCPUs, summing to 48 s.", "Its runs, timed or not, include those on the perfect crystal, and any on an element, but not those behind its hull of competing phases."]}}